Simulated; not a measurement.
{"formula": "Ba8PN3Br4", "space_group": "R-3m", "property": "orbital make-up of the electronic states", "method": {"name": "r²SCAN+rVV10, with Löwdin's projections of the states", "program": "our DFT code", "known_error": "In our tests on 61 crystals, our DFT code and VASP agreed within 0.05 eV on a centre and 1 point on a share nine times in ten, but another choice of orbitals often changes a share by 10 to 60% of itself, and typically moves a centre by 0.1 eV, or by 0.3 for an early metal's d and 0.7 for a metal's p."}, "notes": ["Our DFT code projects the states on free atoms' orbitals, made orthogonal by Löwdin's method, and our own script averages over energy, so counts and shares are approximate.", "A shell's centre is the mean energy of the middle 80% of its filled states, over all its element's atoms, and its marks are the means around their 10% and 90% points. Its count includes its share of the bonds, so a formally empty shell has one too.", "What a shell has below the lowest energy that is counted, as in the 2s bands of N, O and F, is left out, so its count can be short.", "Energies are from the valence-band top, and states are counted down to −12 eV, or −17 for Ba 5p. A shell may have gaps between its marks, so its centre is a mean and needn't be a level. Weight in a distant band can pull a mark far out, and the centre too.", "The shares of the highest filled and the lowest empty state are means over any states that are degenerate with them. Those within 0.3 eV can differ, since a flatter band nearby can outweigh that state.", "The rest of the states lies in shells that aren't named, such as most elements' outer s, or in no orbital, as between the atoms. Most metals' empty p shells aren't projected on, so their neighbours' counts and shares take in part of that weight.", "The empty d shell of Ba is projected on for the shares, and not for the counts.", "The d shell of Ba is wide enough to take in part of the neighbours' states, so its weight in the filled states can be too high.", "These states are calculated without spin–orbit coupling, which would split Ba 5p and Br 4p.", "The remaining notes are on the crystal's structure and ground state.", "The gap in r²SCAN+rVV10 is typically 20 to 30% too narrow, by our tests."], "structure": {"cell": {"a": 8.51, "c": 23.632}, "sites": [["Ba", "6c", 0, 0, 0.27], ["Ba", "18h", 0.1546, 0.8454, 0.6025], ["P", "3a", 0, 0, 0], ["N", "9e", 0.5, 0, 0], ["Br", "3b", 0, 0, 0.5], ["Br", "9d", 0.5, 0, 0.5]], "relaxed_in": "r²SCAN+rVV10", "starting_structure": "a calculated one from the Alexandria database"}, "values": {"filled_shells": {"Ba 5p": {"electrons_per_atom": 6.0, "centre_eV": -12.76, "lower_mark_eV": -13.6, "upper_mark_eV": -12.0}, "P 3p": {"electrons_per_atom": 4.8, "centre_eV": -0.79, "lower_mark_eV": -1.1, "upper_mark_eV": -0.4}, "N 2p": {"electrons_per_atom": 4.8, "centre_eV": -0.41, "lower_mark_eV": -0.8, "upper_mark_eV": -0.1}, "Br 4p": {"electrons_per_atom": 5.7, "centre_eV": -4.21, "lower_mark_eV": -4.9, "upper_mark_eV": -3.6}}, "shares_within_0.3_eV_of_the_valence_band_top_percent": {"N 2p": 69, "Ba 5d": 20, "P 3p": 4, "Br 4p": 1, "the rest": 7}, "shares_within_0.3_eV_of_the_conduction_band_bottom_percent": {"Ba 5d": 95, "Br 4p": 1, "N 2p": 1, "the rest": 4}, "shares_of_the_highest_filled_state_percent": {"N 2p": 78, "Ba 5d": 12, "Br 4p": 2, "the rest": 7}, "shares_of_the_lowest_empty_state_percent": {"Ba 5d": 96, "the rest": 4}}, "ground_state": {"method": "r²SCAN+rVV10", "program": "our DFT code", "energy_above_hull_meV_per_atom": 44, "magnetic_order": "none"}, "notes_on_the_results": {"notes": ["The highest energy at which Ba 5p holds most of the states is −12.33 eV, and the next band begins 1.60 eV above that."]}, "run_times": {"this_property": ["Our DFT code, r²SCAN+rVV10 single point with density of states, 2 runs (16 atoms, 4×4×4 k-mesh, 8×8×8 k-mesh for the density of states): 39 to 50 s each on 16 vCPUs (Intel Xeon).", "Of these, the runs added for the analysis of the shells (methods run: r²SCAN+rVV10) used 13 vCPU-minutes.", "Of these, the runs added for the analysis of the band edges (methods run: r²SCAN+rVV10) used 10 vCPU-minutes.", "A calculation may also rest on runs that weren't added for it."]}}